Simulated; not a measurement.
{"formula": "BaZnF4", "space_group": "I4/mcm", "property": "orbital make-up of the electronic states", "method": {"name": "r²SCAN, with Löwdin's projections of the states", "program": "our DFT code", "known_error": "In our tests on 61 crystals, our DFT code and VASP agreed within 0.05 eV on a centre and 1 point on a share nine times in ten, but another choice of orbitals often changes a share by 10 to 60% of itself, and typically moves a centre by 0.1 eV, or by 0.3 for an early metal's d and 0.7 for a metal's p."}, "notes": ["Our DFT code projects the states on free atoms' orbitals, made orthogonal by Löwdin's method, and our own script averages over energy, so counts and shares are approximate.", "A shell's centre is the mean energy of the middle 80% of its filled states, over all its element's atoms, and its marks are the means around their 10% and 90% points. Its count includes its share of the bonds, so a formally empty shell has one too.", "What a shell has below the lowest energy that is counted, as in the 2s bands of N, O and F, is left out, so its count can be short.", "In our tests against measurement (in arXiv:1505.05245 and arXiv:2007.11150), r²SCAN put the d states of Zn and Cd 1.6 to 3.2 eV too high.", "Energies are from the valence-band top, and states are counted down to −12 eV, or −17 for Ba 5p and Zn 3d. A shell may have gaps between its marks, so its centre is a mean and needn't be a level. Weight in a distant band can pull a mark far out, and the centre too.", "The shares of the highest filled and the lowest empty state are means over any states that are degenerate with them. Those within 0.3 eV can differ, since a flatter band nearby can outweigh that state.", "The empty d shell of Ba is projected on for the shares, and not for the counts.", "The d shell of Ba is wide enough to take in part of the neighbours' states, so its weight in the filled states can be too high.", "These states are calculated without spin–orbit coupling, which would split Ba 5p.", "The remaining notes are on the crystal's structure and ground state.", "The gap of a halide in r²SCAN is typically 25 to 35% too narrow, by our tests."], "caution": "Some of these results are doubtful; see the notes after them.", "values": {"filled_shells": {"Ba 5p": {"electrons_per_atom": 5.9, "centre_eV": -9.11, "lower_mark_eV": -9.2, "upper_mark_eV": -7.4}, "Zn 3d": {"electrons_per_atom": 9.9, "centre_eV": -3.5, "lower_mark_eV": -4.5, "upper_mark_eV": -1.1}, "F 2p": {"electrons_per_atom": 5.8, "centre_eV": -2.12, "lower_mark_eV": -4.1, "upper_mark_eV": -1.0}}, "shares_within_0.3_eV_of_the_valence_band_top_percent": {"F 2p": 60, "Zn 3d": 36, "Ba 5d": 1, "the rest": 2}, "shares_within_0.3_eV_of_the_conduction_band_bottom_percent": {"F 2p": 8, "Zn 3d": 1, "Ba 5d": 1, "the rest": 90}, "shares_of_the_highest_filled_state_percent": {"F 2p": 62, "Zn 3d": 35, "the rest": 3}, "shares_of_the_lowest_empty_state_percent": {"F 2p": 6, "Zn 3d": 1, "the rest": 92}}, "structure": {"cell": {"a": 5.925, "c": 11.26}, "sites": [["Ba", "4a", 0, 0, 0.25], ["Zn", "4d", 0, 0.5, 0], ["F", "16l", 0.168, 0.668, 0.1187]], "relaxed_in": "r²SCAN", "starting_structure": "a calculated one from the Open Quantum Materials Database"}, "ground_state": {"method": "r²SCAN", "program": "our DFT code", "energy_above_hull_meV_per_atom": 104, "magnetic_order": "none"}, "notes_on_the_results": {"notes": ["The highest energy at which Ba 5p holds most of the states is −8.87 eV, and the next band begins 3.95 eV above that.", "The rest of the states lies in shells that aren't named, such as most elements' outer s, or in no orbital, as between the atoms. At the conduction-band bottom it is so large that the named shells are a poor description. Most metals' empty p shells aren't projected on, so their neighbours' counts and shares take in part of that weight.", "The remaining notes are on the crystal's structure and ground state.", "Another structure of this formula, a measured one (COD 2104455) in space group Cmc2_1, lies 102 meV per atom below the crystal."]}, "run_times": {"this_property": ["Our DFT code, r²SCAN single point with density of states, 2 runs (12 atoms, 5×5×5 k-mesh, 11×11×11 k-mesh for the density of states): 7 to 12 s each on 16 vCPUs (AMD EPYC).", "Of these, the runs added for the analysis of the shells (methods run: r²SCAN) used 3.2 vCPU-minutes.", "Of these, the runs added for the analysis of the band edges (methods run: r²SCAN) used 1.9 vCPU-minutes.", "A calculation may also rest on runs that weren't added for it."]}}